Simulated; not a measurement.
{"formula": "BaAg2TiSe3S", "space_group": "P1", "property": "Seebeck coefficient against doping and temperature", "of": {"carriers": "electrons"}, "method": {"name": "Boltzmann equation at a constant relaxation time, on r²SCAN's bands with spin–orbit coupling and without rVV10", "program": "The DFT code and BoltzTraP2 26.3.1", "known_error": "In our tests on 18 doped crystals with gaps under 1 eV in r²SCAN, it missed 76 measured coefficients by 24 μV/K in the median, and nine in ten by under 100."}, "notes": ["BoltzTraP2 interpolated the bands from 368 k-points that symmetry leaves distinct, and misses further points near the edges by about 1 meV.", "Each mass is that of one parabolic band with as many electrons and the same conductivity or Seebeck coefficient. Those are of the electrons alone, and count the undoped crystal's own among them.", "The values without an axis are for grains of all orientations side by side. In so low a symmetry the axes are the conductivity's principal ones, which are found anew at each doping and temperature.", "While one sign of carrier conducts, the coefficient depends on how the relaxation time changes with energy, and not on its length. The second set of values has scattering in proportion to the density of states, which in doped crystals missed measurements by more, nearly always falling short, and sometimes had the wrong sign.", "The highest power factor is sought among the dopings of 10¹⁷ to 10²¹ per cm³ that give the coefficient the carriers' own sign, and leave the Fermi level within 0.5 eV of the gap.", "Doping only moves the Fermi level in the static crystal's bands, which is crude at 10²¹ per cm³. Phonon drag and polarons are left out, and whether the crystal can be so doped or so heated isn't calculated.", "The remaining notes are on the crystal's structure and ground state.", "r²SCAN+rVV10 puts Cu's and Ag's filled d levels too high, so such a compound's gap is typically 0.6 to 1.1 eV too narrow, and can close."], "caution": "Some of these results are doubtful; see the notes after them.", "values": {"net_doping_per_cm3": [1e+18, 1e+19, 1e+20, 1e+21], "seebeck_coefficient_microvolt_per_K": {"300 K": [-583, -386, -196, -73], "600 K": [-656, -490, -296, -133], "900 K": [188, -424, -352, -171]}, "seebeck_coefficient_with_scattering_by_density_of_states_microvolt_per_K": {"300 K": [-531, -334, -146, -11], "600 K": [-360, -416, -224, -55], "900 K": [437, 129, -265, -97]}, "seebeck_coefficient_by_axis_microvolt_per_K": {"best conducting": {"300 K": [-572, -374, -183, -60], "600 K": [-643, -470, -276, -120], "900 K": [182, -431, -337, -161]}, "second": {"300 K": [-597, -400, -212, -82], "600 K": [-675, -510, -316, -143], "900 K": [249, -440, -366, -180]}, "third": {"300 K": [-612, -415, -225, -89], "600 K": [-668, -520, -325, -147], "900 K": [128, -389, -370, -178]}}, "conductivity_over_relaxation_time_1e18_per_ohm_m_s": {"300 K": [0.019, 0.19, 1.8, 13], "600 K": [0.015, 0.14, 1.4, 11], "900 K": [0.082, 0.12, 1.1, 9.0]}, "conductivity_over_relaxation_time_by_axis_1e18_per_ohm_m_s": {"best conducting": {"300 K": [0.036, 0.36, 3.3, 19], "600 K": [0.024, 0.23, 2.2, 16], "900 K": [0.11, 0.18, 1.6, 13]}, "second": {"300 K": [0.012, 0.12, 1.2, 10], "600 K": [0.011, 0.11, 1.1, 9.3], "900 K": [0.073, 0.1, 0.88, 7.8]}, "third": {"300 K": [0.0086, 0.086, 0.87, 8.4], "600 K": [0.0086, 0.083, 0.83, 7.6], "900 K": [0.062, 0.085, 0.71, 6.4]}}, "undoped_seebeck_coefficient_microvolt_per_K": {"600 K": 378, "900 K": 293}, "undoped_seebeck_coefficient_with_scattering_by_density_of_states_microvolt_per_K": {"600 K": 625, "900 K": 428}, "undoped_seebeck_coefficient_by_axis_microvolt_per_K": {"best conducting": {"600 K": 354, "900 K": 293}, "second": {"600 K": 457, "900 K": 333}, "third": {"600 K": 328, "900 K": 243}}, "undoped_conductivity_over_relaxation_time_1e18_per_ohm_m_s": {"600 K": 0.005, "900 K": 0.097}, "undoped_conductivity_over_relaxation_time_by_axis_1e18_per_ohm_m_s": {"best conducting": {"600 K": 0.0072, "900 K": 0.13}, "second": {"600 K": 0.0044, "900 K": 0.088}, "third": {"600 K": 0.0034, "900 K": 0.071}}, "undoped_carriers_of_each_sign_per_cm3": {"600 K": 7.2e+16, "900 K": 1.6e+18}, "fermi_level_above_the_conduction_band_bottom_eV": {"300 K": [-0.12, -0.06, 0.01, 0.14], "600 K": [-0.29, -0.17, -0.05, 0.11], "900 K": [-0.44, -0.32, -0.14, 0.06]}, "conductivity_mass_in_electron_masses": {"300 K": [1.5, 1.5, 1.6, 2.2], "600 K": [2.0, 2.0, 2.1, 2.6], "900 K": [2.6, 2.6, 2.7, 3.1]}, "seebeck_mass_in_electron_masses": {"300 K": [2.0, 2.0, 2.0, 2.5], "600 K": [2.3, 2.3, 2.3, 2.6], "900 K": [2.4, 2.4, 2.4, 2.5]}, "highest_power_factor_over_relaxation_time_1e10_W_per_m_K2_s": {"300 K": 7.3, "600 K": 19, "900 K": 26}, "doping_at_that_power_factor_per_cm3": {"300 K": 2e+20, "600 K": 8e+20, "900 K": 1e+21}, "seebeck_coefficient_at_that_power_factor_microvolt_per_K": {"300 K": -147, "600 K": -144, "900 K": -173}, "gap_of_these_bands_eV": 0.73}, "structure": {"cell": {"a": 6.347, "b": 6.48, "c": 6.613, "alpha": 100.71, "beta": 117.88, "gamma": 108.89}, "sites": [["Ag", "1a", 0, 0, 0], ["Ag", "1a", -0.0016, 0.2617, 0.3967], ["Ba", "1a", 0.4506, 0.6721, 0.1869], ["Ti", "1a", 0.5043, 0.1994, 0.7083], ["Se", "1a", 0.0937, 0.8531, 0.358], ["Se", "1a", 0.5107, 0.1739, 0.0706], ["Se", "1a", 0.5063, 0.5663, 0.6892], ["S", "1a", 0.8647, 0.2025, 0.7171]], "relaxed_in": "r²SCAN+rVV10", "starting_structure": "a calculated one from the Open Quantum Materials Database"}, "ground_state": {"method": "r²SCAN+rVV10", "program": "dft", "energy_above_hull_meV_per_atom": 47, "magnetic_order": "none"}, "notes_on_the_results": {"notes": ["The undoped crystal's own electrons and holes change the coefficient by 10 μV/K or more up to 10¹⁸ per cm³ at 600 K and up to 10¹⁹ at 900 K, and the second set's often at heavier doping and lower temperature too. Those values, of which some even have their sign reversed, hang on the gap, and on giving electrons and holes the same relaxation time. r²SCAN usually makes a gap too narrow. HSE06 gives these bands a gap of 1.33 eV.", "The bands have a gap of 0.73 eV, against a gap of 0.74 eV without spin–orbit coupling.", "Within 0.3 eV of their bottom, the conduction bands have minima at the zone-boundary point k = (−0.5, 0.5, 0.5) (one valley) and at the zone-boundary point k = (−0.5, 0.5, 0.5) (one valley, 0.19 eV higher). Here k is in the reciprocal axes of the conventional cell. Valleys with a barrier of under 15 meV between them count as one.", "The undoped values hang on the gap, and the coefficient above all on the assumption that electrons and holes have the same relaxation time. At 600 K they hold only for a perfect crystal, since a real one's defects can outnumber so few carriers. At 300 K the gap is too wide for the sums to give them.", "The remaining notes are on the crystal's structure and ground state.", "The crystal's relaxation moved far from the starting structure."]}, "run_times": {"this_property": ["r²SCAN single point (8 atoms, 4×4×4 k-mesh): 23 s on 4 vCPUs (AMD EPYC).", "r²SCAN single point (8 atoms, 6×6×6 k-mesh): 15 s on 16 vCPUs (AMD EPYC).", "r²SCAN single point with band energies (8 atoms, 5×5×5 k-mesh, bands at 322 k-points): 23 s on 16 vCPUs (AMD EPYC).", "r²SCAN single point with band energies, 2 runs (8 atoms, 5×5×5 k-mesh): 38 s (bands at 39 k-points) and 43 s (bands at 45 k-points) on 4 vCPUs (AMD EPYC).", "r²SCAN+SOC single point with band energies, 3 runs (8 atoms, 120 k-points): from 76 s (bands at 81 k-points) to 2.4 min (bands at 112 k-points) on 16 vCPUs (Intel Xeon), summing to 5.3 min.", "BoltzTraP2, band interpolation and Boltzmann transport (8 atoms, 14 bands, 368 irreducible k-points): 9 s on 4 vCPUs (Intel Xeon).", "BoltzTraP2, band interpolation and search for valleys (8 atoms, 14 bands, 368 irreducible k-points): 5 s on 4 vCPUs (Intel Xeon).", "Together these used 1.7 vCPU-hours."]}}